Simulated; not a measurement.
{"formula": "Ga3AlO6", "space_group": "R-3", "property": "infrared spectrum", "method": {"name": "r²SCAN, from the harmonic vibrations at Γ and the Born charges", "program": "dft", "known_error": "In our tests of r²SCAN on 200 measured infrared and Raman lines of 41 crystals, half of the frequencies were within 1.6% and nine in ten within 7%, soft ones worst, but no intensity was compared with a measurement."}, "notes": ["By symmetry, the optical modes are 10Ag + 10Eg, seen in Raman spectra alone; and 9Au + 9Eu, seen in infrared spectra alone.", "The lines are at their harmonic, transverse frequencies. Stability away from Γ wasn't calculated. Intensities are areas, averaged over directions and for a mole of the formula as it's written. A relative one has the largest as 100, and is null where symmetry forbids the line. Brackets give the direction of the field that is absorbed. Only the main shares of the kinetic energy are given. A line with no motion named may still stretch bonds.", "The remaining notes are on the crystal's structure and ground state.", "The gap in r²SCAN is typically 20 to 30% too narrow, by our tests."], "values": {"infrared_active_lines": 18, "strongest_line_cm-1": 507, "its_intensity_km_per_mol": 2690, "total_intensity_km_per_mol": 7507, "highest_polar_longitudinal_frequency_cm-1": 759, "lines": [{"frequency_cm-1": 144, "symmetry": "Eu (⊥ c)", "relative_intensity": 0, "raman_active": false, "kinetic_energy": "Ga 84%"}, {"frequency_cm-1": 145, "symmetry": "Eg", "relative_intensity": null, "raman_active": true, "kinetic_energy": "Ga 65%, O 23%"}, {"frequency_cm-1": 164, "symmetry": "Ag", "relative_intensity": null, "raman_active": true, "kinetic_energy": "Ga 98%"}, {"frequency_cm-1": 179, "symmetry": "Ag", "relative_intensity": null, "raman_active": true, "kinetic_energy": "Ga 94%"}, {"frequency_cm-1": 208, "symmetry": "Au (∥ c)", "relative_intensity": 5, "raman_active": false, "kinetic_energy": "Ga 70%, Al 15%"}, {"frequency_cm-1": 237, "symmetry": "Ag", "relative_intensity": null, "raman_active": true, "kinetic_energy": "Ga 93%"}, {"frequency_cm-1": 241, "symmetry": "Eu (⊥ c)", "relative_intensity": 2, "raman_active": false, "kinetic_energy": "Ga 88%"}, {"frequency_cm-1": 257, "symmetry": "Eg", "relative_intensity": null, "raman_active": true, "kinetic_energy": "Ga 89%"}, {"frequency_cm-1": 270, "symmetry": "Au (∥ c)", "relative_intensity": 0, "raman_active": false, "kinetic_energy": "Ga 82%"}, {"frequency_cm-1": 292, "symmetry": "Au (∥ c)", "relative_intensity": 52, "raman_active": false, "kinetic_energy": "O 58%, Ga 39%"}, {"frequency_cm-1": 294, "symmetry": "Eg", "relative_intensity": null, "raman_active": true, "kinetic_energy": "Ga 93%"}, {"frequency_cm-1": 326, "symmetry": "Eu (⊥ c)", "relative_intensity": 40, "raman_active": false, "kinetic_energy": "O 71%, Ga 25%"}, {"frequency_cm-1": 331, "symmetry": "Eg", "relative_intensity": null, "raman_active": true, "kinetic_energy": "O 85%"}, {"frequency_cm-1": 338, "symmetry": "Ag", "relative_intensity": null, "raman_active": true, "kinetic_energy": "Al 56%, O 40%"}, {"frequency_cm-1": 354, "symmetry": "Eg", "relative_intensity": null, "raman_active": true, "kinetic_energy": "O 73%, Ga 19%"}, {"frequency_cm-1": 365, "symmetry": "Eu (⊥ c)", "relative_intensity": 18, "raman_active": false, "kinetic_energy": "O 84%, Ga 16%"}, {"frequency_cm-1": 400, "symmetry": "Eg", "relative_intensity": null, "raman_active": true, "kinetic_energy": "O 73%, Al 22%"}, {"frequency_cm-1": 414, "symmetry": "Eu (⊥ c)", "relative_intensity": 12, "raman_active": false, "kinetic_energy": "Al 45%, O 44%"}, {"frequency_cm-1": 438, "symmetry": "Au (∥ c)", "relative_intensity": 10, "raman_active": false, "kinetic_energy": "Al 63%, Ga 27%", "motion": "stretches Al–O"}, {"frequency_cm-1": 453, "symmetry": "Eg", "relative_intensity": null, "raman_active": true, "kinetic_energy": "O 82%", "motion": "stretches Ga–O"}, {"frequency_cm-1": 459, "symmetry": "Eu (⊥ c)", "relative_intensity": 9, "raman_active": false, "kinetic_energy": "O 91%", "motion": "stretches Ga–O"}, {"frequency_cm-1": 472, "symmetry": "Au (∥ c)", "relative_intensity": 0, "raman_active": false, "kinetic_energy": "O 93%"}, {"frequency_cm-1": 487, "symmetry": "Eg", "relative_intensity": null, "raman_active": true, "kinetic_energy": "O 57%, Al 39%"}, {"frequency_cm-1": 488, "symmetry": "Ag", "relative_intensity": null, "raman_active": true, "kinetic_energy": "O 86%"}, {"frequency_cm-1": 494, "symmetry": "Ag", "relative_intensity": null, "raman_active": true, "kinetic_energy": "O 93%"}, {"frequency_cm-1": 507, "symmetry": "Eu (⊥ c)", "relative_intensity": 100, "raman_active": false, "kinetic_energy": "O 66%, Al 31%", "motion": "stretches Ga–O and Al–O"}, {"frequency_cm-1": 550, "symmetry": "Au (∥ c)", "relative_intensity": 25, "raman_active": false, "kinetic_energy": "O 94%", "motion": "stretches Ga–O"}, {"frequency_cm-1": 581, "symmetry": "Ag", "relative_intensity": null, "raman_active": true, "kinetic_energy": "O 99%", "motion": "stretches Ga–O"}, {"frequency_cm-1": 582, "symmetry": "Eu (⊥ c)", "relative_intensity": 6, "raman_active": false, "kinetic_energy": "O 96%", "motion": "stretches Ga–O"}, {"frequency_cm-1": 604, "symmetry": "Au (∥ c)", "relative_intensity": 0, "raman_active": false, "kinetic_energy": "O 97%", "motion": "stretches Ga–O"}, {"frequency_cm-1": 624, "symmetry": "Ag", "relative_intensity": null, "raman_active": true, "kinetic_energy": "O 98%", "motion": "stretches Ga–O"}, {"frequency_cm-1": 637, "symmetry": "Eg", "relative_intensity": null, "raman_active": true, "kinetic_energy": "O 95%", "motion": "stretches Ga–O"}, {"frequency_cm-1": 646, "symmetry": "Au (∥ c)", "relative_intensity": 0, "raman_active": false, "kinetic_energy": "O 99%", "motion": "stretches Ga–O"}, {"frequency_cm-1": 654, "symmetry": "Eu (⊥ c)", "relative_intensity": 0, "raman_active": false, "kinetic_energy": "O 97%", "motion": "stretches Ga–O"}, {"frequency_cm-1": 699, "symmetry": "Eg", "relative_intensity": null, "raman_active": true, "kinetic_energy": "O 97%", "motion": "stretches Ga–O"}, {"frequency_cm-1": 714, "symmetry": "Ag", "relative_intensity": null, "raman_active": true, "kinetic_energy": "O 99%", "motion": "stretches Ga–O"}, {"frequency_cm-1": 719, "symmetry": "Au (∥ c)", "relative_intensity": 0, "raman_active": false, "kinetic_energy": "O 91%", "motion": "stretches Ga–O"}, {"frequency_cm-1": 741, "symmetry": "Ag", "relative_intensity": null, "raman_active": true, "kinetic_energy": "O 76%, Al 18%", "motion": "stretches Ga–O and Al–O"}]}, "structure": {"cell": {"a": 4.929, "c": 26.675}, "sites": [["Ga", "6c", 0, 0, 0.0737], ["Ga", "6c", 0, 0, 0.1784], ["Ga", "6c", 0, 0, 0.3213], ["Al", "6c", 0, 0, 0.4258], ["O", "18f", 0.001, 0.2994, 0.3759], ["O", "18f", 0.0109, 0.6955, 0.1246]], "relaxed_in": "r²SCAN", "starting_structure": "an ordered model of a disordered alloy, made by putting other elements into a structure from the Materials Project or the Crystallography Open Database and relaxing it with the learned potential PET-OMat"}, "ground_state": {"method": "r²SCAN", "program": "dft", "energy_above_hull_meV_per_atom": 21, "magnetic_order": "none"}, "notes_on_the_results": {"notes": ["The Born charges, as means over directions and each element's atoms, are 3.24 for Ga, 3.10 for Al and −2.14 for O."]}, "run_times": {"this_property": ["r²SCAN DFPT Γ-point phonons, permittivity and Born charges with their ground state (20 atoms, 50 k-points, 50-point k-mesh for the density and further k-points of its own for the field's response): 22 s on 16 vCPUs (AMD EPYC)."]}}